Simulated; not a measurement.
{"formula": "KCrSe2", "space_group": "R-3m", "property": "relaxed structure and formation energy", "method": {"name": "r²SCAN", "program": "dft", "known_error": "On compounds other than oxides and halides in our tests, it missed measured formation enthalpies by 0.06 eV per atom and volumes by 1.6% on average. Its competing phases and elements may have used any of our builds. Put on one zero, their energies agreed within 0.13 meV per atom in nine of ten, but about one magnetic run in fifty ended in another state."}, "notes": ["A learned potential took the relaxation's first steps, and DFT finished it. No distortion of lower symmetry was looked for, except any that an order of spins or orbitals brings, so the crystal may be unstable against one.", "The hull is built from a list of measured and predicted phases of these elements, in the same method. Most of those were relaxed by a learned potential and then loosely by DFT, which in a few left the potential's cell as it was.", "In our tests the cohesive energies of 22 transition metals missed by 0.4 eV per atom on average, and a compound carries its elements' errors in proportion.", "The formation energy is relative to bcc K, antiferromagnetic bcc Cr and trigonal Se.", "r²SCAN can choose the wrong magnetic order, or give one to a crystal that really has none."], "caution": "Some of these results are doubtful; see the notes after them.", "values": {"formation_energy_eV_per_atom": -1.127, "energy_above_hull_meV_per_atom": 0, "cohesive_energy_eV_per_atom": 3.48, "band_gap_eV": 1.23, "gap_is_direct": false, "least_direct_gap_eV": 1.58, "density_g_per_cm3": 4.39, "volume_Å3_per_atom": 23.53, "magnetic_order": "ferromagnetic", "kind_of_order_is_decided_in_this_method": false, "net_moment_μB_per_formula_unit": 3.0, "dimensions_of_bonding": 3, "is_polar": false, "nearest_neighbours_Å": {"Cr–Se": 2.59, "K–Se": 3.23}, "neighbours": {"K": "6 Se at 3.23 Å", "Cr": "6 Se at 2.59 Å [CrSe₆ octahedron, angles 84 to 96°]", "Se": "3 Cr at 2.59 Å and 3 K at 3.23 Å"}, "shortest_distances_of_other_pairs_Å": {"K–K": 3.84, "Cr–Cr": 3.84}, "lowest_mixture_of_other_formulas": [{"formula": "KCr3Se5", "space_group": "C2/m", "share_of_atoms": 0.75, "formation_energy_eV_per_atom": -0.996, "structure_is_by_analogy": true}, {"formula": "K2Se", "space_group": "Fm-3m", "share_of_atoms": 0.25, "formation_energy_eV_per_atom": -1.299, "structure_is_from": "the Materials Project"}], "energy_above_that_mixture_meV_per_atom": -56}, "measured": ["Measured: saturation moment per atom 0.6825 μB (in a saturating field, 2 K, vibrating-sample magnetometry)."], "structure": {"cell": {"a": 3.835, "c": 22.163}, "sites": [["K", "3a", 0, 0, 0], ["Cr", "3b", 0, 0, 0.5], ["Se", "6c", 0, 0, 0.2269]], "relaxed_in": "r²SCAN", "before_relaxation": {"source": "a calculated one from the Alexandria database", "space_group": "R-3m", "cell": {"a": 3.863, "c": 22.198}, "sites": [["K", "3a", 0, 0, 0], ["Cr", "3b", 0, 0, 0.5], ["Se", "6c", 0, 0, 0.226]]}}, "notes_on_the_results": {"notes": ["Through its 6 Se, Cr shares edges with 6 Cr. That count leaves out K.", "Another structure of this formula, one built by analogy with a form of RbCrSe₂, in space group R3m, lies 7 meV per atom above the crystal.", "The relaxed crystal is itself among the listed phases, one built by analogy with a form of NaCrSe₂.", "The magnetic order is undecided, since the lowest states are too close to rank with confidence.", "The gap depends on the order: in r²SCAN and on the same k-points, another state, with opposed spins and no net moment, has a gap that is 0.13 eV wider.", "The band gap is indirect, from Γ to a point near k = (0.25, 0, 0.8). Both edges of the gap belong to the majority spin. The least direct gap within one spin lies at a point near k = (0.21, 0, 0.85). Here k is in the reciprocal axes of the conventional cell.", "Without a U, the gap in r²SCAN of a compound with moments on an open d shell can be several times too narrow."]}, "run_times": {"relaxation_and_ground_state": ["The learned potential PET-OMat, first guess at the structure, which DFT may not use (4 atoms): 12 s on 4 vCPUs (AMD EPYC).", "r²SCAN single point, 11 runs (spin-polarised): from 4 s (4 atoms, 64 k-points, light settings) to 21 s (8 atoms, 200 k-points) on 4 vCPUs, summing to 1.7 min.", "r²SCAN single point (16 atoms, 64 k-points, spin-polarised, light settings): 5 s on 16 vCPUs (AMD EPYC).", "r²SCAN relaxation (4 atoms, 108 k-points, spin-polarised, 5 steps): 9 s on 4 vCPUs (AMD EPYC).", "r²SCAN single point with band energies, 4 runs (4 atoms, 400 k-points, spin-polarised): from 9 s (bands at 12 k-points) to 20 s (bands at 24 k-points) on 4 vCPUs, summing to 62 s.", "Together these used 14 vCPU-minutes."]}}